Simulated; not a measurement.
{"formula": "BaNiReO6", "space_group": "C2", "property": "magnetic ground state among collinear orders", "method": {"name": "r²SCAN+U (U = 2.4 eV on Ni)", "program": "dft", "known_error": "On oxides and halides with a U in our tests, it told rightly whether a magnet has a net moment or is an antiferromagnet in 158 of 184, missed measured ordered moments by 0.3 μB on average, and gave an order to 10 of 11 that really have none. Its competing phases and elements may have used any of our builds. Put on one zero, their energies agreed within 0.13 meV per atom in nine of ten, but about one magnetic run in fifty ended in another state."}, "notes": ["The moments are spins alone, and a site's is that within a sphere whose radius is about 0.4 of its atom's shortest bond.", "A label such as O1 counts that element's sites, in the structure's order.", "The values with spin–orbit coupling rest on a further run, with no atom moved and the spins started along c. All the others leave it out.", "In our tests on oxides, the gap in r²SCAN with a U missed measured ones by 0.5 eV on average, and was about as often too wide as too narrow."], "caution": "Some of these results are doubtful; see the notes after them.", "values": {"magnetic_order": "ferromagnetic", "kind_of_order_is_decided_in_this_method": false, "net_moment_μB_per_formula_unit": 1.0, "magnetisation_T": 0.09, "site_moments_μB": {"Ni": 0.99, "O1": -0.08, "O2": 0.05}, "with_spin_orbit": {"sizes_of_spin_moments_μB": {"Ni": 0.99}, "net_spin_moment_μB_per_formula_unit": 1.0}, "without_it_on_the_same_k_points": {"sizes_of_spin_moments_μB": {"Ni": 0.99}, "net_spin_moment_μB_per_formula_unit": 1.0}, "list_of_orders": [{"order": "spins opposed in none of the Ni–Ni pairs at 5.11 Å and all at 5.67 Å", "energy_meV_per_magnetic_atom": 0.0}, {"order": "spins opposed in none of the Ni–Ni pairs at 5.11 Å and half at 5.67 Å", "energy_meV_per_magnetic_atom": 0.0}, {"order": "parallel spins", "energy_meV_per_magnetic_atom": 0}, {"order": "spins opposed in all of the Ni–Ni pairs at 5.11 Å and all at 5.67 Å", "energy_meV_per_magnetic_atom": 1.1}]}, "structure": {"cell": {"a": 5.242, "b": 8.769, "c": 5.666, "beta": 92.13}, "sites": [["Ba", "2a", 0, 0, 0], ["Ni", "2b", 0, 0.6793, 0.5], ["Re", "2b", 0, 0.3428, 0.5], ["O", "4c", 0.1089, 0.517, 0.6848], ["O", "4c", 0.1765, 0.2227, 0.71], ["O", "4c", 0.2014, 0.824, 0.6741]], "relaxed_in": "r²SCAN+U (U = 2.4 eV on Ni)", "starting_structure": "a calculated one from the Alexandria database"}, "ground_state": {"method": "r²SCAN+U", "program": "dft", "energy_above_hull_meV_per_atom": 95}, "notes_on_the_results": {"notes": ["By their coarse meshes of k-points, the list's energies can be several meV off.", "The magnetic order is undecided, since the lowest states are too close to rank with confidence. One of them has opposed spins and no net moment, and the values are for another.", "This is the lowest state found from nine collinear starts. The list's distances and energies, per Ni, are from rougher runs with fewer k-points, on the structure relaxed from parallel spins. With the full k-points, and relaxed only where that promised a gain, the best other state lies within 0.1 meV per Ni of it. The gap depends on the order: in r²SCAN+U and on the same k-points, another state, with opposed spins and no net moment, has a gap that is 0.14 eV wider. In the rougher runs, an opposed order at +1.1 meV per Ni has a gap in r²SCAN+U that is 0.22 eV wider than parallel spins'. The list leaves out further states, from +1.1 up.", "The electrons with a U may settle in several states, and this is the lowest that a search found in this cell. A run that starts from free atoms' orbitals, with high parallel spins, ends instead in another insulating state with moments of 2.0 μB. That lies 92 meV per atom above the lowest state that a search of the orbitals finds, with both on a starting guess that a learned potential had relaxed and DFT hadn't."]}}